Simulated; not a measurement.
{"subject": "A step of wet etching: the Si–B bond of SiF₃–BH₃⁻, attacked in water by peracetic acid, as an oxidant, with 3 further water molecules", "context": "The cluster is a free molecule that stands for one site of boron-doped silicon, with no lattice to hold it. The etchant is met in mixtures of HF, H₂O₂ and acetic acid. Clusters and etchants are crossed systematically, so this needn't be a workable etch, and one step's rate isn't a film's etch rate.", "cluster_smiles": "F[Si:1](F)(F)[BH3-:2]", "etchant_smiles": "[OH:3][O:4]C(C)=O", "numbered_atoms": "1 is the centre, 2 leaves it, and 3 or an atom like it attacks, and parts from 4. Protons on N, O, S and halogens are free to move, so the names are of the starting forms.", "total_charge": -1, "method": {"search": "A learned potential (OrbMol-v2), with a correction for the solvent that we fitted to DFT, searched at random for the complexes, intermediates and saddles, with protons passing directly or by way of the other molecules. It kept only paths on which the named etchant breaks the named bond, though a water may bind the centre too, and which leave the cluster's other bonds whole. So an attack by another of the molecules, on another bond or on a capping group may be faster. Most of that search ran on a quicker network that we taught to copy the potential, which then refined the lowest. All structures are closed shells, so no path by way of radicals, or of the solid's own electrons and holes, was searched.", "structures_and_vibrations": "B3LYP-D4 in PySCF, in a C-PCM continuum of water with SMD's radii (but at least 2 Å for metals), then converged the lowest candidates, followed each saddle downhill to both its ends by relaxations in short steps, and gave the vibrations, by differences of its forces. Its basis is def2-SVP on H to F, and def2-TZVP on heavier atoms without the main groups' f functions, with diffuse functions on N, chalcogens and halogens. Every structure, vibration and energy here is from DFT or beyond. ", "energies": "Final energies are single points by PySCF, in the def2-TZVPD basis with density fitting, in SMD's continuum of water at 25 °C, with SMD18's radii for Br and I and at least 2 Å for each metal. Elements past Kr have def2's scalar-relativistic core potentials, and there is no other relativity, no spin–orbit coupling and no counterpoise correction. The second continuum is C-PCM, with 1.2 times the van der Waals radii (1.32 Å for H, and at least 2.4 Å for metals) and no surface tensions. The values in a vacuum are on the same structures. There most ions with two or more negative charges don't bind their last electrons, which only the basis holds in. CCSD(T) is a composite estimate of its basis limit in a vacuum, with ωB97M-V's solvation energy added: Hartree–Fock in quadruple zeta, MP2's correlation extrapolated from triple and quadruple zeta (both by PySCF), and Psi4's DLPNO-CCSD(T) less its local MP2 in triple zeta, with its normal cut-offs, but for a tight one on pairs and looser ones on triples. The bases are jun-cc-pV(n+d)Z for H, B to F and Al to Cl, cc-pwCVnZ for the d block, and aug-cc-pwCVnZ less its highest diffuse shell for the heavier p block, with core potentials from Cu on. The d block's outer cores and the heavier p block's d shells are correlated, and other cores are frozen. On 14 small reactions of ours, the local approximation was 0.014 eV (0.6% of their mean size) from canonical CCSD(T) on average, and at most 0.04 eV (3%), and bound every complex a little too weakly.", "charges_and_bond_orders": "Charges, Wiberg's bond orders (both in intrinsic atomic orbitals) and frontier levels are ωB97M-V's in SMD. Atoms are numbered by their lines in that point's own structure, and angles are in degrees.", "free_energies": "A free energy adds to each method's energy the zero-point and thermal terms of a rigid rotor and harmonic oscillator, with Grimme's free-rotor entropy for soft modes, at 1 mol/L. Each state is the lowest arrangement that was found for it, with no symmetry number or entropy of conformers, so values are for one bond. Changes of conformer and of hydrogen bonds, the moves of protons away from an intermediate's centre or within the reactants' and products' complexes, and a metal's uptake of water are all taken to be fast.", "barriers_and_rates": "The barrier is the largest rise in free energy along the path, from the separate reactants, their complex, or any intermediate that is reached before that rise's top. B3LYP-D4, with estimated thermal terms, judges which minima off the path are so reached. But where such a minimum seemed deep enough to raise the barrier, and its way in lay within about 30 kJ/mol of that top, ωB97M-V at 25 °C settles it for all methods. Every method's barrier is along the path that is lowest by ωB97M-V, which needn't be its own lowest. Rates are Eyring's, with no tunnelling or recrossing. The continuum is that of pure water at 25 °C at every temperature, which is a rough stand-in for a hot or concentrated bath, and its own entropy is counted in the energy. Bringing molecules together costs a gas's entropy here, so a barrier from the separate reactants probably grows too fast with temperature, by roughly 15 kJ/mol in 100 K, and these rates give no reliable activation energy."}, "known_errors": "These calculations missed their check against measurements, in every method. On 31 measured rates of molecules in water, ωB97M-V's barriers are 13 kJ/mol (17%) off on average, which is over a hundredfold in rate. It orders 49 of 53 clearly different pairs of molecules' rates rightly, but its differences are about as far off as the measured ones are large. Against 19 etch rates of Si, Ge and their compounds, each taken as one site's barrier, it's 27 kJ/mol (30%) off, and orders only 16 of 21 clear pairs rightly, so it doesn't predict selectivities. Its 22 activation energies are 30 kJ/mol (51%) too low on average. No molecule tested an oxidation, fluoride's attack on Si, or any bond of Si or Ge but Si–O, and nothing tested HfO₂, ZrO₂, a low-k film or any III–V compound but AlN. In our oxidations by peroxides, ωB97M-V is on average 14 kJ/mol (about 12% of the barrier) above CCSD(T) at 100 highest saddles whose O–O is over 1.7 Å, by up to 49, but on average level with it at 292 shorter ones. So a barrier with a long O–O is probably too high, and its choice between two mechanisms with unlike O–O lengths is unreliable. The products' complex is the lowest oxidised form that was found, which may lie further steps beyond the last saddle. In our own tests, three new searches in place of the one, with an earlier and less thorough way of following them up, moved 102 barriers by 4 kJ/mol (6%) on average, 13 of them by over 10, and by at most 26. Converging and vibrating the structures again in a triple-zeta basis on every atom moved 21 smaller cases' barriers by 1.2 kJ/mol (1.4%) on average, and by at most 4. The forces leave out the grid's response. Adding it, on a finer grid, moved 34 structures' free energies by 0.3 kJ/mol on average (0.4% of a typical barrier), and by at most 3.", "separate_reactants": {"about": "The zero of every level is the cluster alone at 1 mol/L, and the etchant together with its waters at 1 mol/L, each in the continuum.", "cluster": {"centre": "Si2", "centre's_charge": 1.78, "centre's_neighbours": [{"atoms": "Si2–B1", "group": "BH₃, which leaves", "length_ang": 1.953, "bond_order": 1.0, "charge": -0.82}, {"atoms": "Si2–F3", "group": "F", "length_ang": 1.636, "bond_order": 0.61, "charge": -0.6, "hydrogen_bonds_accepted": 0, "angle_from_the_leaving_atom": 117}, {"atoms": "Si2–F4", "group": "F", "length_ang": 1.636, "bond_order": 0.61, "charge": -0.6, "hydrogen_bonds_accepted": 0, "angle_from_the_leaving_atom": 117}, {"atoms": "Si2–F5", "group": "F", "length_ang": 1.636, "bond_order": 0.61, "charge": -0.6, "hydrogen_bonds_accepted": 0, "angle_from_the_leaving_atom": 117}], "highest_filled_eV": -9.76, "lowest_empty_eV": 0.882}, "etchant_with_its_waters": {"molecules": "C₂H₄O₃ + 3 H₂O", "highest_filled_eV": -11.032}}, "mechanism": "oxidation in several steps", "lowest_path_found": [{"point": "the reactants' complex", "molecules": "BSiH₃F₃⁻ + C₂H₄O₃ + 3 H₂O", "free_energy_at_25_C_kJ_per_mol": {"ωB97M-V": 25.8, "PBE0-D3(BJ)": 25.4, "r²SCAN-D4": 23.4, "LC-ωPBE-D3(BJ)": 28.7, "ωB97M-V in C-PCM": 31.3}, "energy_without_thermal_terms_by_ωB97M-V_kJ_per_mol": -30.1, "centre": "Si2", "centre's_charge": 1.77, "centre's_neighbours": [{"atoms": "Si2–B5", "group": "BH₃, which leaves", "length_ang": 1.952, "bond_order": 1.0, "charge": -0.85}, {"atoms": "Si2–F1", "group": "F", "length_ang": 1.633, "bond_order": 0.62, "charge": -0.59, "hydrogen_bonds_accepted": 0, "angle_from_the_leaving_atom": 117}, {"atoms": "Si2–F3", "group": "F", "length_ang": 1.63, "bond_order": 0.62, "charge": -0.59, "hydrogen_bonds_accepted": 0, "angle_from_the_leaving_atom": 118}, {"atoms": "Si2–F4", "group": "F", "length_ang": 1.644, "bond_order": 0.6, "charge": -0.58, "hydrogen_bonds_accepted": 1, "angle_from_the_leaving_atom": 118}]}, {"point": "saddle 1", "what": "Between the two ends of its descents, Si2–O6 forms, H17 moves from O6 to O13 and H26 moves from O13 to O12.", "unstable_mode_per_cm": "560i", "that_mode_mostly_changes": ["O12–H26", "O13–H26"], "free_energy_at_25_C_kJ_per_mol": {"ωB97M-V": 93.8, "PBE0-D3(BJ)": 90.5, "r²SCAN-D4": 75.3, "LC-ωPBE-D3(BJ)": 95.4, "ωB97M-V in C-PCM": 110.0}, "energy_without_thermal_terms_by_ωB97M-V_kJ_per_mol": 39.1, "note": "By ωB97M-V, with the thermal terms, it lies under a neighbouring minimum, and so is no barrier from that side.", "centre": "Si2", "centre's_charge": 1.7, "centre's_neighbours": [{"atoms": "Si2–B5", "group": "BH₃, which leaves", "length_ang": 2.001, "bond_order": 0.94, "charge": -0.83}, {"atoms": "Si2–F1", "group": "F", "length_ang": 1.721, "bond_order": 0.5, "charge": -0.66, "hydrogen_bonds_accepted": 0, "angle_from_the_leaving_atom": 97}, {"atoms": "Si2–F3", "group": "F", "length_ang": 1.679, "bond_order": 0.55, "charge": -0.59, "hydrogen_bonds_accepted": 1, "angle_from_the_leaving_atom": 126}, {"atoms": "Si2–F4", "group": "F", "length_ang": 1.658, "bond_order": 0.59, "charge": -0.61, "hydrogen_bonds_accepted": 0, "angle_from_the_leaving_atom": 127}, {"atoms": "Si2–O6", "group": "O(O)", "length_ang": 1.946, "bond_order": 0.4, "charge": -0.5, "hydrogen_bonds_accepted": 1, "angle_from_the_leaving_atom": 89}], "other_changing_bonds": [{"atoms": "O6–H17", "length_ang": 1.526, "bond_order": 0.18}, {"atoms": "O12–H26", "length_ang": 1.222, "bond_order": 0.41}, {"atoms": "O13–H17", "length_ang": 1.031, "bond_order": 0.65}, {"atoms": "O13–H26", "length_ang": 1.197, "bond_order": 0.43}]}, {"point": "intermediate 1", "what": "an adduct", "molecules": "BSiC₂H₆O₃F₃²⁻ + H₃O⁺ + 2 H₂O", "free_energy_at_25_C_kJ_per_mol": {"ωB97M-V": 94.6, "PBE0-D3(BJ)": 93.3, "r²SCAN-D4": 79.2, "LC-ωPBE-D3(BJ)": 98.0, "ωB97M-V in C-PCM": 104.1}, "energy_without_thermal_terms_by_ωB97M-V_kJ_per_mol": 31.0, "centre": "Si2", "centre's_charge": 1.7, "centre's_neighbours": [{"atoms": "Si2–B5", "group": "BH₃, which leaves", "length_ang": 2.006, "bond_order": 0.93, "charge": -0.83}, {"atoms": "Si2–F1", "group": "F", "length_ang": 1.663, "bond_order": 0.58, "charge": -0.62, "hydrogen_bonds_accepted": 0, "angle_from_the_leaving_atom": 128}, {"atoms": "Si2–F3", "group": "F", "length_ang": 1.727, "bond_order": 0.5, "charge": -0.66, "hydrogen_bonds_accepted": 0, "angle_from_the_leaving_atom": 98}, {"atoms": "Si2–F4", "group": "F", "length_ang": 1.664, "bond_order": 0.57, "charge": -0.62, "hydrogen_bonds_accepted": 0, "angle_from_the_leaving_atom": 124}, {"atoms": "Si2–O6", "group": "O(O)", "length_ang": 1.922, "bond_order": 0.41, "charge": -0.51, "hydrogen_bonds_accepted": 1, "angle_from_the_leaving_atom": 87}]}, {"point": "saddle 2", "what": "Between the two ends of its descents, B5–O6 forms, Si2–B5 breaks, O6–O7 breaks and H22 moves from O11 to O10.", "unstable_mode_per_cm": "477i", "that_mode_mostly_changes": ["O6–O7", "B5–O6"], "free_energy_at_25_C_kJ_per_mol": {"ωB97M-V": 116.4, "PBE0-D3(BJ)": 103.0, "r²SCAN-D4": 69.6, "LC-ωPBE-D3(BJ)": 131.0, "ωB97M-V in C-PCM": 125.5}, "energy_without_thermal_terms_by_ωB97M-V_kJ_per_mol": 58.0, "centre": "Si2", "centre's_charge": 1.74, "centre's_neighbours": [{"atoms": "Si2–B5", "group": "BH₃, which leaves", "length_ang": 2.052, "bond_order": 0.8, "charge": -0.77}, {"atoms": "Si2–F1", "group": "F", "length_ang": 1.714, "bond_order": 0.5, "charge": -0.65, "hydrogen_bonds_accepted": 0, "angle_from_the_leaving_atom": 94}, {"atoms": "Si2–F3", "group": "F", "length_ang": 1.66, "bond_order": 0.58, "charge": -0.61, "hydrogen_bonds_accepted": 0, "angle_from_the_leaving_atom": 130}, {"atoms": "Si2–F4", "group": "F", "length_ang": 1.679, "bond_order": 0.54, "charge": -0.59, "hydrogen_bonds_accepted": 1, "angle_from_the_leaving_atom": 126}, {"atoms": "Si2–O6", "group": "O(O)", "length_ang": 1.76, "bond_order": 0.56, "charge": -0.55, "hydrogen_bonds_accepted": 0, "angle_from_the_leaving_atom": 82}], "other_changing_bonds": [{"atoms": "B5–O6", "length_ang": 2.517, "bond_order": 0.13}, {"atoms": "O6–O7", "length_ang": 1.625, "bond_order": 0.74}, {"atoms": "O10–H22", "length_ang": 1.53, "bond_order": 0.18}, {"atoms": "O11–H22", "length_ang": 1.029, "bond_order": 0.64}]}, {"point": "the products' complex", "molecules": "SiC₂H₄O₃F₃⁻ + BH₅O + 2 H₂O", "free_energy_at_25_C_kJ_per_mol": {"ωB97M-V": -430.9, "PBE0-D3(BJ)": -415.8, "r²SCAN-D4": -427.3, "LC-ωPBE-D3(BJ)": -425.4, "ωB97M-V in C-PCM": -425.8}, "energy_without_thermal_terms_by_ωB97M-V_kJ_per_mol": -506.2, "centre": "Si2", "centre's_charge": 2.02, "centre's_neighbours": [{"atoms": "Si2–B5", "group": "BH₃(O), which leaves", "length_ang": 4.958, "bond_order": 0, "charge": -0.07}, {"atoms": "Si2–F1", "group": "F", "length_ang": 1.628, "bond_order": 0.6, "charge": -0.6, "hydrogen_bonds_accepted": 0}, {"atoms": "Si2–F3", "group": "F", "length_ang": 1.637, "bond_order": 0.58, "charge": -0.59, "hydrogen_bonds_accepted": 0}, {"atoms": "Si2–F4", "group": "F", "length_ang": 1.674, "bond_order": 0.54, "charge": -0.64, "hydrogen_bonds_accepted": 0}, {"atoms": "Si2–O6", "group": "OH", "length_ang": 1.654, "bond_order": 0.72, "charge": -0.89, "hydrogen_bonds_accepted": 1}, {"atoms": "Si2–O10", "group": "O(C)", "length_ang": 1.831, "bond_order": 0.47, "charge": -0.65, "hydrogen_bonds_accepted": 0}]}], "barrier": {"at_25_C_kJ_per_mol": {"ωB97M-V": 116.4, "PBE0-D3(BJ)": 103.0, "r²SCAN-D4": 79.2, "LC-ωPBE-D3(BJ)": 131.0, "ωB97M-V in C-PCM": 125.5}, "range_over_the_methods_kJ_per_mol": 51.8, "that_range_as_percent_of_ωB97M-V's_barrier": 45, "by_ωB97M-V_it_runs": "from the separate reactants to saddle 2", "its_parts_by_ωB97M-V_kJ_per_mol": {"energy_in_a_vacuum": 83.1, "the_continuum": -25.1, "zero_point_energy": 2.9, "thermal_enthalpy": -2.4, "minus_T_times_entropy": 57.9}, "the_same_rise_by_the_structures'_B3LYP-D4_kJ_per_mol": 94.4}, "rates": [{"celsius": 25, "barrier_by_ωB97M-V_kJ_per_mol": 116.4, "log10_of_the_rate_per_second_with_1_mol_per_L_of_etchant": {"ωB97M-V": -7.6, "PBE0-D3(BJ)": -5.3, "r²SCAN-D4": -1.1, "LC-ωPBE-D3(BJ)": -10.2, "ωB97M-V in C-PCM": -9.2}, "log10_of_the_dilute_rate_constant_from_the_separate_reactants_by_ωB97M-V_L_per_mol_s": -7.6}, {"celsius": 80, "barrier_by_ωB97M-V_kJ_per_mol": 127.3, "log10_of_the_rate_per_second_with_1_mol_per_L_of_etchant": {"ωB97M-V": -6.0, "PBE0-D3(BJ)": -4.0, "r²SCAN-D4": -0.5, "LC-ωPBE-D3(BJ)": -8.1, "ωB97M-V in C-PCM": -7.3}}], "another_path": {"mechanism": "oxidation in one step", "points": ["the reactants' complex", {"point": "saddle 3", "what": "Between the two ends of its descents, Si2–O6 forms, B5–O6 forms, Si2–B5 breaks, O6–O7 breaks, H17 moves from O12 to O13, H22 moves from O6 to O11, H23 moves from O11 to O12 and H26 moves from O13 to O10.", "unstable_mode_per_cm": "509i", "that_mode_mostly_changes": ["O6–O7", "B5–O6", "Si2–O6"], "free_energy_at_25_C_kJ_per_mol": {"ωB97M-V": 118.2, "PBE0-D3(BJ)": 102.5, "r²SCAN-D4": 63.8, "LC-ωPBE-D3(BJ)": 133.0, "ωB97M-V in C-PCM": 129.8}, "energy_without_thermal_terms_by_ωB97M-V_kJ_per_mol": 62.8, "centre": "Si2", "centre's_charge": 1.75, "centre's_neighbours": [{"atoms": "Si2–B5", "group": "BH₃, which leaves", "length_ang": 2.047, "bond_order": 0.8, "charge": -0.78}, {"atoms": "Si2–F1", "group": "F", "length_ang": 1.658, "bond_order": 0.58, "charge": -0.61, "hydrogen_bonds_accepted": 0, "angle_from_the_leaving_atom": 127}, {"atoms": "Si2–F3", "group": "F", "length_ang": 1.707, "bond_order": 0.51, "charge": -0.65, "hydrogen_bonds_accepted": 0, "angle_from_the_leaving_atom": 94}, {"atoms": "Si2–F4", "group": "F", "length_ang": 1.656, "bond_order": 0.58, "charge": -0.61, "hydrogen_bonds_accepted": 0, "angle_from_the_leaving_atom": 127}, {"atoms": "Si2–O6", "group": "O(O)", "length_ang": 1.802, "bond_order": 0.5, "charge": -0.49, "hydrogen_bonds_accepted": 1, "angle_from_the_leaving_atom": 82}], "other_changing_bonds": [{"atoms": "B5–O6", "length_ang": 2.538, "bond_order": 0.12}, {"atoms": "O6–O7", "length_ang": 1.63, "bond_order": 0.74}, {"atoms": "O6–H22", "length_ang": 1.425, "bond_order": 0.23}, {"atoms": "O11–H22", "length_ang": 1.065, "bond_order": 0.59}, {"atoms": "O11–H23", "length_ang": 1.054, "bond_order": 0.6}, {"atoms": "O12–H23", "length_ang": 1.461, "bond_order": 0.23}], "other_imaginary_modes_counted_as_real_per_cm": ["16i"]}, "the products' complex"], "barrier_at_25_C_kJ_per_mol": {"ωB97M-V": 118.2, "PBE0-D3(BJ)": 102.5, "r²SCAN-D4": 63.8, "LC-ωPBE-D3(BJ)": 133.0, "ωB97M-V in C-PCM": 129.8}}, "net_reaction": {"about": "That bond's reaction with the neutral reagent, between separate molecules in the continuum with no explicit water, each at 1 mol/L but for water, which is pure. The path's own products may differ from these, as by taking up water. Against eight measured equilibria, ωB97M-V's net reactions are 28 kJ/mol (109%) too favourable for the four in which HF replaces a borate's OH, and 6 (47%) off on average for the rest.", "smiles": "CC(=O)OO + [BH3-][Si](F)(F)F >> CC(=O)O + [BH3-]O[Si](F)(F)F", "free_energy_at_25_C_kJ_per_mol": {"ωB97M-V": -450.1, "PBE0-D3(BJ)": -431.3, "r²SCAN-D4": -437.5, "LC-ωPBE-D3(BJ)": -443.9, "CCSD(T)": -466.3, "ωB97M-V in C-PCM": -447.3}, "energy_without_thermal_terms_by_ωB97M-V_kJ_per_mol": -459.6}, "starts_in_the_search": 7333, "series": ["SiF₃ bound to a dopant, in which what changes is the group that leaves", "SiF₃–BH₃⁻ with each etchant"], "structures_ang": {"the separate cluster": ["B -0.414 -0.842 -0.609", "Si 0.307 0.628 0.454", "F 0.522 0.365 2.055", "F 1.786 1.196 0.044", "F -0.547 2.022 0.493", "H 0.367 -1.788 -0.513", "H -0.500 -0.452 -1.773", "H -1.520 -1.128 -0.151"], "the reactants' complex": ["F -0.064 -3.225 2.928", "Si 0.088 -1.909 1.974", "F 0.778 -0.859 3.012", "F 1.399 -2.350 1.086", "B -1.507 -1.331 1.008", "O 1.899 1.306 -1.147", "O 1.548 1.437 0.233", "C 0.373 2.074 0.425", "C 0.105 2.261 1.887", "O -0.350 2.443 -0.479", "O -1.017 1.243 -2.928", "O -0.860 -1.436 -2.251", "O 1.758 -1.256 -1.543", "H -1.849 -2.264 0.282", "H -1.217 -0.337 0.356", "H -2.374 -1.081 1.842", "H 1.848 0.295 -1.279", "H 0.946 1.932 2.507", "H -0.796 1.684 2.144", "H -0.107 3.326 2.064", "H -0.666 1.680 -2.122", "H -0.360 1.430 -3.616", "H -1.235 -1.480 -1.351", "H -0.970 -0.490 -2.518", "H 1.810 -1.701 -0.679", "H 0.817 -1.391 -1.834"], "saddle 1": ["F 3.199 -0.261 0.770", "Si 1.526 -0.537 0.474", "F 1.537 0.732 -0.625", "F 1.901 -1.902 -0.388", "B 0.910 -0.446 2.376", "O -0.314 -0.837 -0.083", "O -0.503 -0.982 -1.516", "C -0.904 -2.210 -1.879", "C -1.022 -2.309 -3.374", "O -1.125 -3.115 -1.097", "O 1.132 3.354 0.188", "O -0.551 2.353 1.967", "O -1.959 1.021 0.525", "H -0.299 -0.593 2.535", "H 1.272 0.657 2.820", "H 1.535 -1.314 2.994", "H -1.332 0.240 0.277", "H -0.188 -2.930 -3.739", "H -1.963 -2.818 -3.625", "H -0.977 -1.326 -3.859", "H 1.348 2.497 -0.232", "H 0.709 3.879 -0.509", "H 0.062 2.832 1.328", "H 0.023 1.670 2.391", "H -2.705 0.640 1.018", "H -1.309 1.704 1.262"], "intermediate 1": ["F -3.117 1.006 -0.192", "Si -2.329 -0.457 -0.264", "F -3.825 -1.238 -0.631", "F -1.853 -0.660 -1.846", "B -1.756 -1.641 1.251", "O -0.683 0.501 -0.005", "O -0.348 1.471 -1.035", "C 0.676 1.094 -1.788", "C 0.978 2.089 -2.866", "O 1.303 0.051 -1.626", "O 1.198 -1.800 0.181", "O 0.739 1.416 2.087", "O 2.304 -0.744 2.161", "H -1.176 -2.598 0.702", "H -2.731 -2.102 1.845", "H -0.986 -1.100 2.041", "H 0.140 1.091 1.361", "H 2.047 2.345 -2.820", "H 0.365 2.994 -2.773", "H 0.785 1.608 -3.837", "H 0.269 -2.009 0.480", "H 1.126 -1.050 -0.504", "H 1.700 -1.388 1.017", "H 0.169 1.498 2.867", "H 3.220 -0.487 1.974", "H 1.784 0.109 2.221"], "saddle 2": ["F 0.480 3.351 0.591", "Si 1.002 1.719 0.626", "F 1.845 2.015 2.025", "F -0.526 1.255 1.148", "B 1.650 1.750 -1.320", "O 1.546 0.048 0.531", "O 1.317 -0.900 1.831", "C 0.502 -1.885 1.581", "C 0.222 -2.748 2.784", "O -0.018 -2.120 0.483", "O 0.304 -1.046 -1.808", "O -1.928 -0.131 -2.517", "O -2.779 1.327 -0.427", "H 2.117 0.729 -1.830", "H 2.517 2.624 -1.341", "H 0.631 2.099 -1.919", "H -2.291 0.415 -1.765", "H 0.836 -2.466 3.648", "H -0.844 -2.642 3.037", "H 0.405 -3.799 2.514", "H -0.634 -0.674 -2.100", "H 0.225 -1.405 -0.847", "H 0.937 -0.277 -1.769", "H -2.572 -0.842 -2.664", "H -2.002 1.351 0.169", "H -2.943 2.253 -0.662"], "the products' complex": ["F 1.073 -0.639 -3.534", "Si 0.211 -0.252 -2.209", "F -0.503 1.221 -2.181", "F -1.165 -0.927 -2.884", "B -2.383 -1.924 1.671", "O 0.096 -1.244 -0.890", "O 1.970 -0.061 0.514", "C 2.329 0.621 -0.465", "C 3.498 1.561 -0.391", "O 1.731 0.577 -1.616", "O -2.295 -1.245 0.266", "O -0.196 0.854 2.149", "O -2.194 1.378 0.344", "H -1.443 -1.534 2.373", "H -3.462 -1.593 2.152", "H -2.306 -3.135 1.485", "H 0.751 -1.017 -0.180", "H 3.984 1.507 0.590", "H 3.143 2.587 -0.578", "H 4.218 1.314 -1.187", "H -1.409 -1.383 -0.177", "H -2.381 -0.239 0.305", "H -0.624 0.002 2.358", "H 0.589 0.598 1.625", "H -1.804 1.614 -0.514", "H -1.430 1.358 0.974"], "saddle 3": ["F -0.739 3.135 0.382", "Si 0.703 2.318 0.404", "F 1.559 3.781 0.612", "F 0.961 1.914 1.990", "B 1.812 1.715 -1.208", "O -0.122 0.742 0.117", "O -1.351 0.277 1.081", "C -1.055 -0.797 1.779", "C -2.161 -1.171 2.736", "O -0.006 -1.431 1.697", "O -1.191 -0.117 -1.955", "O -0.023 -2.330 -2.161", "O 1.827 -1.569 -0.362", "H 2.942 1.679 -0.714", "H 1.678 2.663 -1.985", "H 1.559 0.666 -1.787", "H 0.707 -2.176 -1.495", "H -1.811 -0.949 3.757", "H -2.341 -2.254 2.662", "H -3.087 -0.616 2.541", "H -0.970 0.425 -2.733", "H -0.714 0.319 -1.108", "H -0.744 -1.062 -2.088", "H -0.556 -3.059 -1.805", "H 1.922 -0.674 -0.745", "H 1.201 -1.430 0.388"]}, "run_times": ["search by a learned potential (OrbMol-v2) plus a model of solvation (26 atoms): 897 s on 32 vCPUs (AMD EPYC).", "convergence of saddles, with the descents to their ends, by B3LYP-D4 in C-PCM water, in PySCF, 3 runs (26 atoms): 771 to 822 s each on 8 vCPUs (AMD EPYC, Intel Xeon).", "relaxation of the lowest candidates by B3LYP-D4 in C-PCM water, in PySCF, 3 runs (26 atoms): 493 to 542 s each on 8 vCPUs (AMD EPYC, Intel Xeon).", "vibrations by B3LYP-D4 in C-PCM water, in PySCF, 7 runs (18 to 26 atoms): 214 to 970 s each on 16 vCPUs (AMD EPYC, Intel Xeon).", "search by a learned potential (OrbMol-v2) plus a model of solvation, 4 runs (8 to 9 atoms): 22 to 279 s each on 4 vCPUs (AMD EPYC).", "relaxation of the lowest candidates by B3LYP-D4 in C-PCM water, in PySCF, 5 runs (8 to 18 atoms): 20 to 246 s each on 4 vCPUs (AMD EPYC).", "vibrations by B3LYP-D4 in C-PCM water, in PySCF, 4 runs (8 to 9 atoms): 50 to 94 s each on 4 vCPUs (AMD EPYC).", "search by a learned potential (OrbMol-v2) plus a model of solvation (18 atoms): 634 s on 16 vCPUs (AMD EPYC).", "def2-TZVPD single points in PySCF, in four functionals in SMD water, and in ωB97M-V also in C-PCM and a vacuum, 11 runs (8 to 26 atoms): 44 to 1,555 s each on 4 vCPUs (AMD EPYC, Intel Xeon)."]}